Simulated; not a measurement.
{"formula": "La2CoNi2", "space_group": "Immm", "property": "electric field gradients and quadrupole couplings", "method": {"name": "r²SCAN", "program": "our DFT code", "known_error": "In our tests on 74 crystals, none a known magnet or with a U, 83 quadrupole couplings lay typically 10% from the measured ones, but small ones can be far off, and in four salts with nearly degenerate d orbitals Fe's Mössbauer splittings were mostly 1.6 to 3 times too large."}, "notes": ["The gradients are for atoms at rest. Vzz is the tensor's principal value of largest size. A coupling is the size of eQVzz/h, for the isotope's tabulated quadrupole moment Q (Stone, IAEA, INDC(NDS)-0833, 2021).", "The gradient at Ni is less sure than the known error says. In our repeats of gradients over 0.3 × 10²¹ V/m² that passed our other checks, our DFT code's and VASP's sizes differed by over a quarter at 17 of 48 sites of Ni and 12 of 44 of Ir, against 4% of all others.", "The gradients are those of the magnetic state, whose order, uneven filling of the orbitals or slight distortion can give a site a gradient or an asymmetry that the structure's symmetry forbids. Where it makes a site's atoms differ, the largest is given. An NQR line leaves out the hyperfine field of that order, which would split it.", "The remaining notes are on the crystal's structure and ground state.", "r²SCAN puts the magnetic metals Cr, Fe and Co too low in energy beside many of their compounds, so one that has been made can seem unstable, most of all where that element is among its competing phases.", "r²SCAN can give a metal moments that are too large, or that the real one lacks, and can choose the wrong order."], "caution": "Some of these results are doubtful; see the notes after them.", "values": {"sites": {"La": {"Vzz_1e21_V_per_m2": 9.34, "asymmetry": 0.6, "isotope": "139La", "quadrupole_coupling_size_MHz": 46.5, "highest_NQR_line_MHz": 9.59}, "Co": {"Vzz_1e21_V_per_m2": -1.51, "asymmetry": 0.44, "Vzz_axis": "along a", "isotope": "59Co", "quadrupole_coupling_size_MHz": 15.4, "highest_NQR_line_MHz": 3.23}, "Ni": {"Vzz_1e21_V_per_m2": -2.38, "asymmetry": 0.92, "isotope": "61Ni", "quadrupole_coupling_size_MHz": 9.33, "highest_NQR_line_MHz": 5.28}}}, "structure": {"cell": {"a": 4.232, "b": 5.126, "c": 9.097}, "sites": [["La", "4i", 0, 0, 0.3151], ["Co", "2b", 0, 0.5, 0.5], ["Ni", "4g", 0, 0.2366, 0]], "relaxed_in": "r²SCAN", "starting_structure": "a calculated one from the Alexandria database"}, "ground_state": {"method": "r²SCAN", "program": "our DFT code", "energy_above_hull_meV_per_atom": 60, "magnetic_order": "antiferromagnetic"}, "notes_on_the_results": {"notes": ["By Löwdin's projections, Co's d orbitals hold 7.71 electrons, and dxy + dx²−y² − (dxz + dyz)/2 − dz² is +0.19, with z along the axis of Vzz. These counts move charge from anions to cations, so they compare only between sites with like neighbours, and to about 0.03 electron. A positive imbalance makes Vzz more positive, but uneven p orbitals, which aren't counted, often outweigh it.", "At La and Ni, a coarser mesh of k-points may change the gradient by up to a quarter, or by 0.04 × 10²¹ V/m² where it is small.", "Where the asymmetry is near 1, Vzz's sign and axis say little."]}, "run_times": {"this_property": ["Our DFT code, r²SCAN single point with electric field gradients, 2 runs (10 atoms, spin-polarised): 81 s (900 k-points) and 2.5 min (1,920 k-points) on 16 vCPUs (Intel Xeon).", "Our DFT code, r²SCAN single point (10 atoms, 448 k-points, spin-polarised): 53 s on 16 vCPUs (Intel Xeon).", "Together these used 77 vCPU-minutes."]}}